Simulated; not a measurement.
{"formula": "AgPdZr2F11", "space_group": "C2/m", "property": "lattice thermal conductivity", "of": {"temperature_K": 600}, "method": {"name": "the phonons' Boltzmann equation by relaxation times, with three-phonon and isotope scattering but none by spins, and wave-like tunnelling between branches, on forces from r²SCAN", "program": "The DFT code and phono3py 4.13, with our own scripts for the force constants", "known_error": "In our tests near 300 K, some in PBEsol, crystals that were too anharmonic for this method or had imaginary modes came out at 0.3 to 4 times the measured value."}, "notes": ["An element's sites are numbered in the order in which the structure lists them.", "The remaining notes are on the crystal's structure and ground state.", "r²SCAN can choose the wrong magnetic order, or give one to a crystal that really has none."], "caution": "Some of these results are doubtful; see the notes after them.", "structure": {"cell": {"a": 9.461, "b": 6.992, "c": 7.842, "beta": 116.26}, "sites": [["Ag", "2a", 0, 0, 0], ["Pd", "2c", 0, 0, 0.5], ["Zr", "4i", 0.4931, 0, 0.7638], ["F", "2d", 0, 0.5, 0.5], ["F", "4g", 0, 0.3361, 0], ["F", "4i", 0.2555, 0, 0.6539], ["F", "4i", 0.2767, 0, 0.1078], ["F", "8j", 0.0171, 0.2151, 0.3081]], "relaxed_in": "r²SCAN", "starting_structure": "a measured one from the Crystallography Open Database"}, "values": {"conductivity_W_per_m_K": null}, "ground_state": {"method": "r²SCAN", "program": "dft", "energy_above_hull_meV_per_atom": 22, "magnetic_order": "antiferromagnetic"}, "notes_on_the_results": {"notes": ["The conductivity isn't settled, since the fitted force constants give imaginary phonons, among them one of 23i cm⁻¹ at Γ, with 100% of its kinetic energy on F (31% on F4 and 26% on F5), so the crystal may be unstable at 0 K in this method, though the error from the fit or the k-points can be as large in a soft mode.", "With the imaginary modes simply left out, phono3py gives 0.79 W/(m K) at 600 K, as a mean over directions, with principal values from 0.63 to 0.90. That is by relaxation times and tunnelling, and without four-phonon scattering. It may be far off, and counts as no value. In our test in DFT, five real crystals with modes of up to 110i cm⁻¹ came out at 0.3 to 1.9 times their measured conductivities.", "The forces are those of the antiferromagnetic state that was calculated, at 0 K. Its spins then have less symmetry than the crystal, so the fit averages the force constants over their domains, and misses the harmonic forces by 0.7%. Heat that the spins carry is left out, and so is their scattering of phonons. That scattering would lower the lattice's part, above all where the spins are disordered. In our test at 300 K, MnF₂, MnO and MnTe, and NiO and Fe₂O₃ with a U, came out at 0.7 to 1.4 times their measured conductivities, but Cr₂O₃ at 3.4 times.", "Its harmonic spectrum, by frozen waves, leaves it unsettled whether any mode is imaginary. The lowest came out at 15i cm⁻¹ at Γ.", "The remaining notes are on the crystal's structure and ground state.", "Without a U, the gap in r²SCAN of a compound with moments on an open d shell can be several times too narrow."]}, "run_times": {"this_property": ["Drawing of randomly displaced supercells: 2 s on 4 vCPUs (AMD EPYC).", "r²SCAN single point, 52 runs (spin-polarised): from 40 s (120 atoms, 3 k-points) to 3.3 min (150 atoms, 6 k-points) on 16 vCPUs (AMD EPYC), summing to 75 min.", "PBEsol+U single point, 2 runs (30 atoms, spin-polarised): 13 s (24 k-points) and 34 s (96 k-points) on 16 vCPUs (AMD EPYC).", "PBEsol+U relaxation (30 atoms, 24 k-points, spin-polarised, 6 steps): 24 s on 16 vCPUs (AMD EPYC).", "PBEsol+U single point with band energies, 2 runs (30 atoms, 96 k-points, spin-polarised): 47 s (bands at 68 k-points) and 72 s (bands at 117 k-points) on 16 vCPUs (AMD EPYC).", "PBEsol+U DFPT permittivity and Born charges with their ground state (30 atoms, 60 k-points, 160-point k-mesh for the field's response in a reduced basis, spin-polarised): 13 min on 32 vCPUs (AMD EPYC).", "phono3py, harmonic phonons, after a fit of force constants to given forces (15 atoms, 490 q-points): 78 s on 16 vCPUs (AMD EPYC).", "phono3py, phonon Boltzmann transport by relaxation times with three-phonon scattering, after a fit of force constants to given forces (15 atoms, 490 q-points): 4.3 min on 16 vCPUs (Intel Xeon).", "Together these used 29 vCPU-hours."]}}